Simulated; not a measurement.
{"formula": "Mg3TeO6", "space_group": "R3", "property": "point defect", "of": {"defect": "interstitial O"}, "method": {"name": "HSE06 supercell at one k-point, with the atoms held where r²SCAN left them after a search in PBEsol, and corrected for its size", "program": "VASP 6.6.1, with our DFT code for the band gap and the permittivities, and pydefect 0.10.1 for the correction"}, "notes": ["Charges from +2 to −2 were calculated, in a supercell of 80 atoms whose images lie 10.3 Å apart. There, at one mean-value k-point, away from Γ, VASP relaxed 20 defect structures with PBEsol, and then, with r²SCAN, the best at each charge that the defect held. A relaxation stops, often at its first step in the second functional, once it is predicted to gain under 4 meV more in the first or 8 meV in the second, and that gain is counted. One that runs out of steps may have up to 50 meV left. The size correction (after Kumagai and Oba) uses a static permittivity of 8.3 to 10.4 by axis.", "Each charge's spin was chosen at a k-point that splits degenerate levels, and in PBEsol unless another came close there, so a higher one may be the true one. Only its likeliest places were calculated, so a lower one may have been missed. Only the nearest neighbours are listed, so longer bonds may be left out.", "The remaining notes are on the crystal's structure and ground state.", "The gap in r²SCAN is typically 20 to 30% too narrow, by our tests."], "caution": "Some of these results are doubtful; see the notes after them.", "values": {"host_band_gap_eV": 5.04, "stable_charges": [2, 1, 0, -1, -2], "transition_levels": [{"charges": "+2/+1", "above_valence_band_eV": 0.52, "below_conduction_band_eV": 4.52}, {"charges": "+1/0", "above_valence_band_eV": 1.15, "below_conduction_band_eV": 3.88}, {"charges": "0/-1", "above_valence_band_eV": 4.34, "below_conduction_band_eV": 0.7}, {"charges": "-1/-2", "above_valence_band_eV": 4.39, "below_conduction_band_eV": 0.64}]}, "structure": {"cell": {"a": 5.146, "c": 13.839}, "sites": [["Mg", "3a", 0, 0, 0], ["Mg", "3a", 0, 0, 0.2104], ["Mg", "3a", 0, 0, 0.4938], ["Te", "3a", 0, 0, 0.6991], ["O", "9b", 0.0352, 0.6983, 0.7698], ["O", "9b", 0.0451, 0.372, 0.2761]], "relaxed_in": "r²SCAN", "starting_structure": "a calculated one from the Open Quantum Materials Database"}, "ground_state": {"method": "r²SCAN", "program": "our DFT code", "energy_above_hull_meV_per_atom": 10, "magnetic_order": "none"}, "notes_on_the_results": {"notes": ["VASP then ran HSE06 on five of the defect's structures and on the perfect cell, with the atoms held. Those are the states that were stable in r²SCAN or might become so, and the hybrid hasn't tested any other charge. The valence-band top is the perfect cell's highest level, moved by r²SCAN's step from its k-point to the true top, and the gap of 5.0 eV is HSE06's by our DFT code. These values leave out spin–orbit coupling, which hardly changes the ground state's gap.", "As the Fermi level rises through the gap, the defect's charge goes from +2 to +1, then 0, then −1, then −2. (+2/+1) lies 0.52 eV above the valence-band top and 4.52 eV below the conduction-band bottom. (+1/0) lies 1.15 eV above the valence-band top and 3.88 eV below the conduction-band bottom. (0/−1) lies 4.34 eV above the valence-band top and 0.70 eV below the conduction-band bottom. (−1/−2) lies 4.39 eV above the valence-band top and 0.64 eV below the conduction-band bottom.", "Counting from the valence-band top, the study from r²SCAN's energies, in the same gap, has (+2/+1) at 0.70 eV; (+1/0) at 1.37 eV; (0/−1) at 4.19 eV; (−1/−2) at 4.46 eV.", "At a charge of −2, it has 3 Mg at 1.91 to 2.18 Å, 1 Te at 2.00 Å and 2 O at 2.20 to 2.32 Å. At a charge of −1, with one unpaired electron and 64% of the atoms' spin on one O, it has 1 Te at 1.92 Å, 2 O at 2.03 to 2.30 Å and 3 Mg at 2.07 to 2.26 Å, and one O atom has moved 0.9 Å away from it. At a charge of 0, it has 1 O at 1.50 Å, and one O atom has moved 0.8 Å away from it. At a charge of +1, with one unpaired electron and 80% of the atoms' spin on two O, it has 1 O at 1.44 Å. At a charge of +2, with two unpaired electrons and 66% of the atoms' spin on two O, it has 1 O at 1.33 Å.", "At a charge of +2, HSE06 leaves a force of 1.5 eV/Å, net of any in the perfect cell, on an atom, so that state might gain up to some tenths of an eV by relaxing.", "In r²SCAN another spin lay about as low at a charge of +2. The hybrid wasn't run with that spin, so such a charge may be more stable than it seems here.", "The charge −1 is stable by only 0.02 eV, which is within this method's error, so it may not be stable at all. In the study in r²SCAN, the last hole at a charge of +2 is bound hardly more deeply, if at all, than one that traps itself in the perfect crystal, which gains 0.99 eV with its self-interaction avoided. So it may belong or pass to the host, and that charge may not be stable. In the study in r²SCAN, the last electron at a charge of −2 is bound hardly more deeply, if at all, than one that traps itself in the perfect crystal, which gains 0.63 eV with its self-interaction avoided. So it may belong or pass to the host, and that charge may not be stable. HSE06 often makes so wide a gap too narrow, by a few tenths of an eV or, in the widest, by over 2 eV, so levels may lie further from one edge or both than is given, and one just inside the true gap may be missed.", "The remaining notes are on the crystal's structure and ground state.", "The crystal lies 10 meV per atom above another structure of this formula, one from the Materials Project in space group R-3."], "on_the_method": {"known_error": "This sort of defect wasn't checked systematically, but donors' levels deeper than 0.1 eV were 0.3 eV from measured ones on average, and anion vacancies' 0.5 eV."}}, "run_times": {"this_property": ["Our DFT code, r²SCAN single point (10 atoms, 98 k-points): 8 s on 4 vCPUs (Intel Xeon).", "Our DFT code, HSE06 single point with band energies (10 atoms, 4×4×4 k-mesh, bands at 2 k-points): 26 s on 16 vCPUs (Intel Xeon).", "Our DFT code, r²SCAN single point with band energies (10 atoms, 6×6×6 k-mesh, bands at 4 k-points): 10 s on 4 vCPUs (Intel Xeon).", "Our DFT code, r²SCAN DFPT Γ-point phonons, permittivity and Born charges with their ground state (10 atoms, 98 k-points, further k-points of its own for the field's response): 26 s on 16 vCPUs (Intel Xeon).", "pydefect, finite-size charge corrections, 22 runs: 2 to 4 s each on 4 vCPUs, summing to 52 s.", "Its runs, timed or not, include those on the perfect crystal, and the semilocal search for the defect's structures."]}}